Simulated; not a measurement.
{"film": "amorphous In–Ga oxide (In:Ga = 3:1)", "defect": "one added H", "method": "Plane-wave PAW DFT in VASP 6.6.1, with the potentials In_d, Ga_d_GW, Zn, O and H, at 450 eV, in a periodic amorphous cell of about 72 metal atoms, made self-consistent at the one k-point (¼, ¼, ¼). Each run begins with a rough one in PBEsol, which in a charged cell gives a BRMIX warning, as it starts from neutral atoms. Every run is a single point at a structure that r²SCAN relaxed in our DFT code, in a cell that a learned potential had quenched. A defect's structure is a minimum from a search about one site. It needn't be the lowest there, nor its charge the stable one. The cell has one defect for about 100 O, and a uniform background cancels any charge. Its O are matched to the perfect film's by the least movement, which also names any vacant site, and a distance from the defect is from the nearest of that site and its H. r²SCAN and LAK are meta-GGAs, and HSE06 is a screened hybrid. A shift is a core electron's binding energy, as XPS sees it, less its element's mean in the perfect cell. An initial-state shift has no hole, and is that of the depth of r²SCAN's 1s level, for the metals too. A shift with the hole comes from the cost in total energy of taking an electron from one atom's O 1s, In 3d, Ga 2p or Zn 2p shell and out of the cell, while the valence electrons relax, without spin, and the atoms and the other core electrons are held. That cost less the 1s level's depth is set against its mean over eight O, or two atoms of that metal, drawn at random from the perfect cell, and the difference is added to the initial-state shift. A defect's cell is aligned with the perfect one on the levels of the half of the atoms that lie furthest from the defect. The atoms described are any hydroxyl's O, the nearest metal to any H on metal and, where electrons are trapped, the nearby metal or pair of metals whose spheres gain most s electrons in r²SCAN. Beside an H, those must also match the metals that hold the electrons in our DFT code. If that leaves no O or no metal, the most changed one is added, which is that within 4 Å whose 1s level the defect moves most, up or down. In, Ga and Zn count as bonded to O within 2.65, 2.35 and 2.5 Å, and to H within 2.45, 2.2 and 2.25, and H to O within 1.3.", "film's_making": "The film is modelled by 8 cubic, periodic and stoichiometric cells of 180 atoms, with no surface and no hydrogen of their own. A learned potential cooled each from a melt, at 10 K/ps from 1,900 to 700 K, at no pressure. r²SCAN relaxed the cells to zero pressure, though a cube keeps a shear stress of about 1 GPa, and aged them: it put a vacancy (neutral, and +2) or a proton at each O, or a hydride beside each metal atom, relaxed, undid that and relaxed again, and kept any form that was over 0.04 eV lower with no O–O or metal–metal bond. A wider search can still find lower ones. A sputtered or ALD film isn't made so, and its structure may differ.", "known_errors": "An initial-state shift can have the wrong sign beside a defect: in our first 450 or so defects, r²SCAN's hole added 0.4 to 1.0 eV at a hydroxyl, and took 0.3 to 1.0 eV from a metal with trapped electrons, 0.2 ± 0.1 from a hydride's metal and 0.1 ± 0.2 from an O beside a vacancy. Beside a charged defect that was alone, with no free carriers, the shifts would be roughly 0.2 eV higher for each positive charge and lower for each negative one, which can be 100% of them, and that isn't added. The few drawn atoms leave the zero of the shifts with a hole unsure by about 0.04 eV, or 8% of a shift of 0.5 eV. In five defects' cells, a cutoff of 600 eV or four k-points moved r²SCAN's shifts by at most 0.01 eV, or 2% of their mean size. Between gases, such shifts were within about 5% of those of PySCF with all electrons, though each metal had only two or three gases. No larger cell was tried, and no second code has repeated a film.", "lab_check": "Against hydroxyls' measured O 1s shifts in eight crystalline hydroxides and oxyhydroxides, r²SCAN's were 14% (0.16 eV) off on average, mostly too small, which passes our bar of 25%. LAK's and HSE06's were 12% off. In amorphous InGaZnO₄, ZnGa₂O₄ and ZnAl₂O₄, seven separations of O 1s from a metal's line, less the same in that metal's own oxide, were 92% (0.23 eV) off in r²SCAN, which misses that bar, though the sources themselves scatter by 0.1 to 0.3 eV. The shifts of metal–metal bonds in GaSe and InSe had the right sign and were 33% too small, but are too few for a test. No shift at a vacancy or a hydride was checked.", "series": "XPS shifts: added H atoms in amorphous In–Ga oxide (In:Ga = 3:1)", "cell": {"name": "cell 6, site 172", "atoms_with_no_defect": "In54 Ga18 O108", "side_Å": 13.28, "film's_density_g/cm³": 6.51}, "charge": "−1", "hydrogen_is": "a hydroxyl", "atoms_within_4_Å_of_the_defect_or_described_below,_by_their_numbers_in_this_cell,_xyz_in_Å": "H 180: 0.00 0.00 0.00; O 105: -0.39 0.70 -0.54; O 172: -1.29 -0.98 1.48; O 113: 0.15 -2.08 -1.11; Ga 63: -2.33 0.31 0.49; In 22: -0.96 -0.48 -2.40; In 41: 2.04 1.02 1.41; In 48: 2.15 -1.13 -1.38; O 127: 2.50 1.01 -0.73; O 118: -2.47 -0.94 -0.96; O 103: 2.49 -1.15 0.73; In 5: 0.95 2.30 -1.41; In 11: -1.44 -2.60 0.09; O 91: -1.75 1.66 1.84; In 17: -0.32 0.40 3.09; O 133: 0.98 -0.43 -3.08; O 104: 1.40 3.00 0.63; In 13: 1.64 -2.12 2.37; In 39: -0.67 3.33 1.12; O 164: -0.81 3.34 -1.05; O 124: -1.44 1.57 -3.02; O 74: -3.31 1.64 -0.47; Ga 67: -2.34 2.60 -1.77", "about_this_form": ["Its H is bonded as at charge +1, and metals nearby trap the two further electrons. Except in Ga-rich films with no In, such forms nearly always lie over their site's form at +1 in HSE06, even with the Fermi level at the conduction edge.", "The film doesn't go back once this defect is undone, so its changes include a lasting rearrangement."], "atoms": [{"line": "O 1s of atom 105", "is": "a hydroxyl's O", "neighbours_(and_how_many_O_each_metal_has)": "Ga at 2.24 Å (6 O), In at 2.26 Å (5 O), In at 2.28 Å (6 O); H at 0.969 Å", "from_the_defect_Å": 0.97, "in_the_perfect_film": "In at 2.00 Å (5 O), In at 2.01 Å (6 O), In at 2.13 Å (6 O)", "moved_from_there_Å": 2.9, "initial-state_shift_in_r²SCAN_eV": 0.76, "of_which_the_change_from_the_perfect_film_eV": 1.49, "shift_with_the_hole_eV": {"r²SCAN": 1.48, "LAK": 1.62, "HSE06": 1.44}}, {"line": "In 3d of atom 41", "is": "a metal with a share of the trapped electrons", "neighbours": "O at 2.14, 2.19, 2.22 and 2.32 Å; nearest metal In at 2.96 Å", "from_the_defect_Å": 2.68, "in_the_perfect_film": "O at 2.00, 2.04, 2.07, 2.14 and 2.23 Å; nearest metal In at 3.18 Å", "moved_from_there_Å": 0.57, "s_electrons_gained_in_r²SCAN": 0.13, "initial-state_shift_in_r²SCAN_eV": 0.3, "of_which_the_change_from_the_perfect_film_eV": 0.69, "shift_with_the_hole_eV": {"r²SCAN": -0.26, "LAK": -0.28, "HSE06": -0.31}}, {"line": "In 3d of atom 17", "is": "a metal with a share of the trapped electrons", "neighbours": "O at 2.15, 2.15, 2.20, 2.28 and 2.33 Å; nearest metal In at 2.96 Å", "from_the_defect_Å": 3.13, "in_the_perfect_film": "O at 2.01, 2.08, 2.10, 2.15, 2.32 and 2.37 Å; nearest metal Ga at 3.25 Å", "moved_from_there_Å": 0.4, "s_electrons_gained_in_r²SCAN": 0.05, "initial-state_shift_in_r²SCAN_eV": -0.07, "of_which_the_change_from_the_perfect_film_eV": 0.72, "shift_with_the_hole_eV": {"r²SCAN": -0.5, "LAK": -0.55, "HSE06": -0.56}}], "other_atoms_within_4_Å": {"columns": "the atom (and its neighbours), its distance from the defect in Å, its initial-state shift in r²SCAN, and the change in that from the perfect film, in eV", "rows": ["O 172 (In3Ga) 2.19 -0.50 -0.05", "O 113 (In4) 2.36 0.01 0.35", "Ga 63 (6 O) 2.41 -0.20 0.32", "In 22 (6 O) 2.63 -0.05 0.12", "In 48 (6 O) 2.79 -0.28 0.13", "O 127 (In4) 2.79 -0.22 -0.09", "O 118 (In3Ga) 2.82 -0.37 0.23", "O 103 (In4) 2.84 0.11 -0.25", "In 5 (5 O) 2.86 0.19 -0.19", "In 11 (6 O) 2.97 -0.15 0.14", "O 91 (In3Ga) 3.04 0.22 0.43", "O 133 (In3) 3.26 -0.55 0.13", "O 104 (In4) 3.37 -0.02 0.20", "In 13 (5 O) 3.57 -0.17 -0.15", "In 39 (6 O) 3.58 -0.01 0.06", "O 164 (In2Ga, was In2Ga2) 3.59 -0.14 0.25", "O 124 (In2Ga) 3.70 0.48 0.13", "O 74 (Ga3, was Ga4) 3.72 0.32 0.13", "Ga 67 (4 O, was 5 O) 3.92 0.31 0.16"]}, "initial-state_shifts_in_r²SCAN_of_the_cell's_107_O_other_than_a_hydroxyl's": {"mean_change_from_the_perfect_film_of_the_11_within_4_Å_eV": 0.13, "greatest_eV": {"here": 0.94, "at_the_same_sites_in_the_perfect_film": 0.85}, "number_over_+0.8_eV": {"here": 1, "at_the_same_sites_in_the_perfect_film": 3}}, "rough_addition_to_the_shifts_beside_the_defect_if_it_were_alone,_with_no_background_or_free_carriers,_as_a_point_charge_in_the_film's_calculated_static_permittivity_eV": -0.17, "mean_seconds_for_one_hole_on_16_vCPUs,_with_the_last_two_starting_from_r²SCAN's_orbitals": {"the start in PBEsol": 329, "r²SCAN": 487, "LAK": 860, "HSE06": 3230}, "run_times": ["r²SCAN ground state, with core levels and field gradients, in VASP, 2 runs (180 to 181 atoms): 497 to 853 s each on 16 vCPUs (AMD EPYC, Intel Xeon).", "single points with a core hole in r²SCAN, then LAK, then HSE06, in VASP, 3 runs (181 atoms): 4,440 to 5,281 s each on 16 vCPUs (AMD EPYC).", "LAK ground state, with core levels and field gradients, in VASP (181 atoms): 824 s on 16 vCPUs (AMD EPYC).", "HSE06 ground state, with core levels and field gradients, in VASP (181 atoms): 2,170 s on 16 vCPUs (Intel Xeon)."]}